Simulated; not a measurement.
{"property": "energy of a planar fault", "host": "TiGe2", "host_structure": "C54", "fault": "stacking fault on (0 0 1), with a shift of 1/4[1 1 0]", "series": ["The stacking fault on (0 0 1), with a shift of 1/4[1 1 0] in C54 crystals", "Planar faults in C54 TiGe2"], "definition": "The energy is the excess over the perfect crystal, for each unit of the fault's area.", "method": "r²SCAN, with plane waves and PAW, in a periodic cell of 30 atoms with no vacuum, and one fault in its 22 Å. The learned potential PET-MAD relaxed 4 shaken starts, and 4 in cells doubled in the plane. r²SCAN relaxed the ideal structure, the potential's lowest and a shake of the best, with the atoms and the cell's third vector free. No atom was added or removed. The plane waves faded out smoothly about a cutoff of 360 eV, with Gaussian smearing of 0.2 eV, and energies are taken to zero width. It was relaxed on 8×8×2 (generalised) k-points, and its energy is on 16×16×4 (generalised). The DFT code's search for lower electronic states ran on each final structure, and included magnetic ones. PBEsol, RPBE and LDA repeated it as single points on r²SCAN's structures, at 330, 330 and 330 eV. The structures were scaled by 0.994 for PBEsol, 1.016 for RPBE and 0.985 for LDA, which brings the pure host to that functional's own volume. There is no spin–orbit coupling, and no vibration or temperature. Neighbours are listed out to 3.20 Å, or to 1.22 times the nearest one's distance if that is more.", "known_errors": "This method missed its check against measurements. On 15 faults in eight ordered metals the median error was 41% (57 mJ/m²), 13 were too high, seven of them twofold or more, and only 52 of 75 pairs were in the right order. Cells half as long again moved 14 faults' energies by 1.2 mJ/m² (0.5%) on average, and at most by 9 (2.5%). A search with about three times the starts changed none of 19 boundaries drawn at random. A metal's expansion is an estimate, corrected by the finer mesh's stress and a guessed stiffness, and can differ by 0.05 Å from its relaxed structure's.", "fault_energy_mJ_per_m2": {"r2SCAN": 197, "PBEsol": 188, "RPBE": 162, "LDA": 205}, "agreement": "The methods agree on the sign. They span 43, or 23% of their mean size.", "at_the_fault_r2SCAN": {"energy_for_each_cell_of_the_plane_meV": 267.5, "area_of_that_cell_ang2": 21.7, "on_the_coarser_mesh_mJ_per_m2": 198, "expansion_along_the_normal_ang": 0.11, "nearest_inequivalent_atoms": [{"element": "Ti", "height_ang": -1.15, "neighbours_ang": "2 Ge at 2.625, 2 Ge at 2.657, 2 Ge at 2.873, 2 Ge at 2.888, 2 Ge at 2.910", "bader_charge_e": 1.27}, {"element": "Ge", "height_ang": 1.09, "neighbours_ang": "1 Ge at 2.626, 1 Ti at 2.648, 1 Ge at 2.653, 1 Ti at 2.657, 1 Ge at 2.846, 1 Ti at 2.873, 1 Ge at 2.875, 1 Ti at 2.888, 1 Ti at 2.910, 1 Ge at 2.949", "bader_charge_e": -0.63}, {"element": "Ti", "height_ang": 1.12, "neighbours_ang": "2 Ge at 2.625, 2 Ge at 2.657, 2 Ge at 2.873, 2 Ge at 2.888, 2 Ge at 2.910", "bader_charge_e": 1.27}, {"element": "Ti", "height_ang": 3.29, "neighbours_ang": "2 Ge at 2.636, 2 Ge at 2.648, 2 Ge at 2.858, 2 Ge at 2.887, 2 Ge at 2.925", "bader_charge_e": 1.27}, {"element": "Ge", "height_ang": 3.3, "neighbours_ang": "1 Ti at 2.625, 1 Ge at 2.626, 1 Ti at 2.634, 1 Ge at 2.648, 1 Ge at 2.844, 1 Ti at 2.858, 1 Ti at 2.887, 1 Ge at 2.907, 1 Ge at 2.921, 1 Ti at 2.925", "bader_charge_e": -0.64}]}, "starts_on_the_coarser_mesh_r2SCAN": [{"start": "the ideal structure", "atoms": 30, "energy_mJ_per_m2": 198, "sideways_move_from_the_ideal_ang": 0.0, "ended": "as the one given"}, {"start": "the potential's lowest", "atoms": 30, "energy_mJ_per_m2": 198, "sideways_move_from_the_ideal_ang": 0.0}, {"start": "a shake of the best", "atoms": 30, "energy_mJ_per_m2": 198, "sideways_move_from_the_ideal_ang": 0.0}], "perfect_crystal_r2SCAN": {"space_group": "Fddd (70)", "unstrained_cell_to_which_the_indices_refer": {"a_ang": 8.622, "b_ang": 5.033, "c_ang": 8.748, "alpha": 90.0, "beta": 90.0, "gamma": 90.0}, "bulk_modulus_at_fixed_shape_and_sites_GPa": 125, "atoms": [{"element": "Ti", "neighbours_ang": "4 Ge at 2.620, 2 Ge at 2.862, 4 Ge at 2.904", "bader_charge_e": 1.26}, {"element": "Ge", "neighbours_ang": "2 Ti at 2.620, 2 Ge at 2.630, 1 Ti at 2.862, 2 Ge at 2.886, 1 Ge at 2.898, 2 Ti at 2.904", "bader_charge_e": -0.63}]}, "structure_r2SCAN": {"space_group": "C2/c (15)", "cell_ang": [[4.992, 0.0, 0.0], [2.454, 4.347, 0.0], [-2.496, 0.0, 21.972]], "atoms_ang": ["Ti 3.723 2.173 1.037", "Ge 1.251 0.735 1.030", "Ge 6.195 3.612 1.030", "Ti 2.496 0.000 3.201", "Ge 4.978 1.440 3.226", "Ge 2.468 2.906 3.226", "Ti 0.000 0.000 5.434", "Ge 4.967 2.925 5.419", "Ge 2.479 1.422 5.419", "Ti 1.227 2.173 7.600", "Ge 3.732 3.611 7.633", "Ge 3.714 0.736 7.633", "Ti 2.496 0.000 9.876", "Ge 2.445 2.909 9.844", "Ge 0.009 1.438 9.844", "Ti 3.723 2.173 12.042", "Ge 1.210 3.595 12.057", "Ge 1.244 0.752 12.057", "Ti 1.227 2.173 14.275", "Ge 3.736 0.733 14.250", "Ge 3.709 3.614 14.250", "Ti 0.000 0.000 16.439", "Ge 2.472 1.439 16.446", "Ge -0.018 2.908 16.446", "Ti 2.496 0.000 18.634", "Ge 2.478 2.904 18.627", "Ge -0.024 1.443 18.627", "Ti 3.723 2.173 20.814", "Ge 1.203 3.616 20.821", "Ge 1.251 0.731 20.821"]}, "run_times": ["r²SCAN relaxation of the perfect crystal, in the DFT code (6 atoms): 75 s on 8 vCPUs (AMD EPYC).", "a search of a boundary's structures on the learned potential PET-MAD (30 atoms): 39 s on 16 vCPUs (Intel Xeon).", "r²SCAN relaxation of a fault, with single points of it and of the perfect crystal, in the DFT code (30 atoms): 1,570 s on 16 vCPUs (Intel Xeon).", "PBEsol search for the perfect crystal's volume, in the DFT code (6 atoms): 48 s on 8 vCPUs (AMD EPYC 9755).", "PBEsol single points on r²SCAN's structures, in the DFT code (30 atoms): 234 s on 16 vCPUs (AMD EPYC 9755).", "RPBE search for the perfect crystal's volume, in the DFT code (6 atoms): 52 s on 8 vCPUs (Intel Xeon).", "RPBE single points on r²SCAN's structures, in the DFT code (30 atoms): 290 s on 16 vCPUs (Intel Xeon 6975P-C).", "LDA search for the perfect crystal's volume, in the DFT code (6 atoms): 84 s on 8 vCPUs (Intel Xeon).", "LDA single points on r²SCAN's structures, in the DFT code (30 atoms): 230 s on 16 vCPUs (AMD EPYC 9755)."]}